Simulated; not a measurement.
{"formula": "Hf5Re24", "space_group": "I-43m", "property": "optical response and colour of a metal", "method": {"name": "r²SCAN", "program": "dft", "known_error": "In our tests on 21 metals, its reflectance near 633 nm missed the measured one by 4 percentage points in the median, but by 19 to 28 in copper, TiN and AuAl₂, and in an earlier test by 38 in VN."}, "notes": ["The spectrum is that of independent particles, without local fields or spin–orbit coupling. The free electrons' damping isn't calculated, but taken as 0.1 eV. The transitions between bands are smeared by 0.1 eV, and their lifetimes, which would smooth peaks and dips, are left out.", "A reflectance is a flat surface's at normal incidence, and the colour is that of its mirror reflection in daylight. They and ε are means over polarisations. The film is free-standing and has that mean ε, and the sunlight is AM1.5G. The sphere is far smaller than the wavelength, and a value for a range is a mean over photon energy.", "The lowest plasmon is taken as the first energy at which ε₁ rises through zero with an ε₂ under 2, or under 5 if that zero is sharp."], "values": {"unscreened_plasma_energy_of_free_electrons_eV": 1.74, "lowest_plasmon_eV": null, "interband_onset_eV": null, "reflectance_percent": {"450 nm": 58, "550 nm": 60, "633 nm": 61, "650 nm": 60}, "permittivity_at_633_nm": {"ε1": 13, "ε2": 39}, "interband_ε2": {"0.5 eV": 83, "0.75 eV": 51, "1 eV": 51, "1.25 eV": 39, "1.5 eV": 32, "2 eV": 39, "3 eV": 27, "5 eV": 16}, "colour_CIELAB": {"L*": 82, "a*": 0, "b*": 2, "C*": 2}, "sunlight_absorbed_by_an_opaque_piece_percent": 40, "daylight_through_a_10_nm_film_percent": 11, "absorption_of_a_small_sphere_in_water_um2_per_um3": {"400 to 700 nm": 7.7, "700 to 1350 nm": 3.0}, "mean_interband_ε2_from_800_to_2500_nm": 48}, "structure": {"cell": {"a": 9.714}, "sites": [["Hf", "2a", 0, 0, 0], ["Hf", "8c", 0.186, 0.186, 0.186], ["Re", "24g", 0.0911, 0.0911, 0.7151], ["Re", "24g", 0.1404, 0.1404, 0.4639]], "relaxed_in": "r²SCAN", "starting_structure": "a calculated one from the Materials Project"}, "ground_state": {"method": "r²SCAN", "program": "dft", "energy_above_hull_meV_per_atom": 0, "magnetic_order": "none"}, "notes_on_the_results": {"notes": ["The mean ε₁ first rises through zero at 0.37 eV, but with an ε₂ of 110 that is too damped to count as a plasmon. The mean ε has no plasmon up to 24 eV.", "The mean ε₂ of the transitions between bands is already over 1 at 0.3 eV, the lowest energy that is looked at, so no onset is given.", "The absorption of a small sphere of it in water has no strong, clear peak between 0.5 and 5 eV, but rises to 34 μm² per μm³ by 5 eV. The sphere's plasmon needs ε₁ near −3.5 and a small ε₂."]}, "run_times": {"this_property": ["r²SCAN single point with independent-particle optics (29 atoms, 5×5×5 k-mesh, 530 bands, k·p interpolation between the k-points): 10 min on 4 vCPUs (Intel Xeon)."]}}